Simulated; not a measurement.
{"formula": "Y2AuZn5", "space_group": "Cmcm", "property": "plasma frequency and Fermi velocity", "method": {"name": "r²SCAN", "program": "The DFT code and BoltzTraP2 26.3.1", "known_error": "In our tests on 28 metals, its plasma frequencies missed the measured ones by 13% in the median and were mostly too high, most of all in the magnets Fe and FeSn, at 1.7 and 2.6 times the measured."}, "notes": ["BoltzTraP2 interpolated the bands from 918 irreducible k-points. The sums over the Fermi surface are at 300 K, without spin–orbit coupling. The plasma frequency is Drude's, unscreened. All electrons are taken to have one mean free path λ, which isn't calculated. Correlations that make electrons heavier are left out."], "structure": {"cell": {"a": 4.203, "b": 16.037, "c": 8.918}, "sites": [["Y", "4a", 0, 0, 0], ["Y", "4c", 0, 0.1956, 0.25], ["Au", "4c", 0, 0.5518, 0.25], ["Zn", "4c", 0, 0.3929, 0.25], ["Zn", "8f", 0, 0.1881, 0.6089], ["Zn", "8f", 0, 0.3477, 0.5199]], "relaxed_in": "r²SCAN", "starting_structure": "a calculated one from the Alexandria database"}, "values": {"plasma_frequency_eV": 3.76, "rms_fermi_velocity_1e5_m_per_s": 4.57, "resistivity_times_mean_free_path_1e-16_ohm_m2": 17.5, "lowest_plasma_frequency_eV": 2.53, "highest_plasma_frequency_eV": 4.82, "resistivity_times_mean_free_path_along_best_axis_1e-16_ohm_m2": 11.2, "resistivity_times_mean_free_path_along_worst_axis_1e-16_ohm_m2": 35.3}, "ground_state": {"method": "r²SCAN", "program": "dft", "energy_above_hull_meV_per_atom": 17, "magnetic_order": "none"}, "notes_on_the_results": {"notes": ["The plasma frequency is 4.82 eV along a, 3.59 along c and 2.53 along b, with a root mean square of 3.76. On their own k-mesh, these sums have 0.49 states per eV and atom at the Fermi level.", "The resistivity times λ is 11.2 × 10⁻¹⁶ Ω m² along a, 18.7 along c and 35.3 along b, with a harmonic mean of 17.5."]}, "run_times": {"this_property": ["r²SCAN single point with band energies, 7 runs (16 atoms, 160 k-points): from 8 s (bands at 64 k-points) to 50 s (bands at 320 k-points) on 16 vCPUs, summing to 3.4 min.", "BoltzTraP2, band interpolation and Boltzmann transport, 4 runs (16 atoms, 11 bands): from 3 s (64 irreducible k-points) to 9 s (918 irreducible k-points) on 4 vCPUs (AMD EPYC), summing to 19 s.", "Together these used 55 vCPU-minutes."]}}